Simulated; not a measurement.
{"formula": "Rb3Ge2Br7", "space_group": "P2_1/c", "property": "refractive index and optical absorption", "method": {"name": "r²SCAN+rVV10 by independent particles, moved to HSE06's gap, without excitons, local fields, phonons or spin–orbit coupling", "program": "dft", "known_error": "In our tests on 54 crystals with direct gaps over 1.2 eV, it missed the refractive index measured below the gap by 3% on average, while Abbe numbers were about a quarter too high, and absorption near the edge was often only half the measured."}, "notes": ["The onsets share the error of HSE06's gap. In our tests on 31 oxides and halides of Zn, Cd, Ga, In, Ge, Sn or Sb, HSE06's gap was nearly always narrower than the measured one, by 0.55 eV on average.", "Coordinates of k are in the reciprocal axes of the conventional cell.", "The remaining notes are on the crystal's structure and ground state.", "The gap of a halide in r²SCAN+rVV10 is typically 25 to 35% too narrow, by our tests."], "structure": {"cell": {"a": 9.965, "b": 12.609, "c": 13.091, "beta": 101.09}, "sites": [["Rb", "4e", 0.0507, 0.1773, 0.4667], ["Rb", "4e", 0.2796, 0.6828, 0.3615], ["Rb", "4e", 0.3868, 0.1932, 0.8119], ["Ge", "4e", 0.1766, 0.0081, 0.1461], ["Ge", "4e", 0.3602, 0.5454, 0.0717], ["Br", "4e", 0.0831, 0.1888, 0.2004], ["Br", "4e", 0.1623, 0.0585, 0.9557], ["Br", "4e", 0.1774, 0.006, 0.6731], ["Br", "4e", 0.1985, 0.5565, 0.8981], ["Br", "4e", 0.2748, 0.7264, 0.614], ["Br", "4e", 0.412, 0.1624, 0.5473], ["Br", "4e", 0.4296, 0.0558, 0.1955]], "relaxed_in": "r²SCAN+rVV10", "starting_structure": "a measured one from the Crystallography Open Database"}, "values": {"refractive_index_at_long_wavelengths": 1.95, "electronic_permittivity": 3.81, "refractive_index_at_589_nm": 2.03, "refractive_index_at_589_nm_by_polarisation": {"at 7° from a": 1.99, "nearly perpendicular to the ab plane": 2.03, "along b": 2.08}, "birefringence_at_long_wavelengths": 0.061, "birefringence_at_589_nm": 0.087, "abbe_number": 16, "onset_of_direct_absorption_at_1_per_μm_eV": 3.73, "onset_above_band_gap_eV": 0.11, "onset_of_direct_absorption_at_10_per_μm_eV": 4.05, "direct_absorption_at_589_nm_per_μm": 0, "efficiency_of_an_ideal_solar_cell_0.5_μm_thick_by_direct_absorption_percent": 0.5}, "ground_state": {"method": "r²SCAN+rVV10", "program": "dft", "energy_above_hull_meV_per_atom": 0, "magnetic_order": "none"}, "notes_on_the_results": {"notes": ["Every transition is moved up by 0.53 eV, which makes the least direct gap 3.69 eV, as in HSE06. The band gap in HSE06 is 3.62 eV, and without phonons nothing is absorbed between the two.", "The transition across r²SCAN+rVV10's least direct gap, at a point near k = (0.49, 0.3, 0.02), is weak: its Kane energy 2|p|²/m is 0.29 eV, as a mean over polarisations. The first transition at that point whose mean Kane energy is 1 eV or more lies 0.55 eV higher.", "Some polarisation reaches 1 per μm at 3.70 eV, and at 3.81 eV all of them do, a spread of 0.12 eV. The first polarisation lies along b and the last at 45° from c, 90° apart.", "Up to 11 eV, the mean ε₂, smoothed by 0.1 eV, has peaks of 4.4 at 4.4 eV, 4.2 at 5.6 eV and 3.9 at 9.0 eV."]}, "run_times": {"this_property": ["HSE06 single point with band energies (48 atoms, 4 k-points, bands at 9 k-points): 91 s on 32 vCPUs (AMD EPYC).", "r²SCAN+rVV10 single point with independent-particle optics (48 atoms, 12 k-points, 483 bands, k·p interpolation between the k-points): 1.9 min on 16 vCPUs (AMD EPYC).", "r²SCAN+rVV10 single point with independent-particle optics (48 atoms, 12 k-points, 1 k-point for the optics, 111 empty bands): 63 s on 16 vCPUs (AMD EPYC).", "Together these used 96 vCPU-minutes."]}}